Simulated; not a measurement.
{"formula": "CsHS2O6F2", "space_group": "C2/c", "property": "band gap under pressure", "method": {"name": "r²SCAN, from cells of slightly less and more volume with the shape and atoms relaxed, at 0 K", "program": "dft", "known_error": "In our tests of r²SCAN on nine mostly stiff crystals without moments, the gap's dE/d ln V was on average 1.0 eV from the measured one and its dE/dP 7 meV per GPa, though a soft crystal's error per GPa can be many times that."}, "notes": ["The remaining notes are on the crystal's structure and ground state.", "The gap in r²SCAN is typically 20 to 30% too narrow, by our tests."], "caution": "Some of these results are doubtful; see the notes after them.", "values": {"gap_slope_with_pressure_meV_per_GPa": 146, "gap_slope_with_log_volume_eV": -1.77, "least_direct_gap_slope_with_log_volume_eV": -1.75, "hydrostatic_bulk_modulus_GPa": 12.1}, "structure": {"cell": {"a": 13.642, "b": 7.655, "c": 9.483, "beta": 129.38}, "sites": [["Cs", "4e", 0, 0.1156, 0.25], ["H", "4c", 0.25, 0.25, 0], ["S", "8f", 0.1711, 0.3474, 0.7179], ["O", "8f", 0.0768, 0.2142, 0.6455], ["O", "8f", 0.2193, 0.3853, 0.6245], ["O", "8f", 0.2263, 0.1641, 0.0811], ["F", "8f", 0.1015, 0.4784, 0.2015]], "relaxed_in": "r²SCAN", "starting_structure": "a calculated one from the Materials Project"}, "ground_state": {"method": "r²SCAN", "program": "dft", "energy_above_hull_meV_per_atom": 0, "band_gap_eV": 6.64, "magnetic_order": "none"}, "notes_on_the_results": {"notes": ["With 2% less and more volume (steps of 0.02 in ln V), and the shape and atoms relaxed, the pressure changes by +0.26 and −0.22 GPa, which is a bulk modulus of 12.1 GPa. Each 1% of volume changes a by 0.43%, b by 0.29% and c by 0.36%, and the angles too.", "The r²SCAN gap changes by +36 meV when squeezed and by −35 meV when stretched, so dE/d ln V is −1.77 eV and dE/dP is 146.2 meV per GPa.", "The least direct gap changes by +36 meV when squeezed and by −34 meV when stretched, so its dE/d ln V is −1.75 eV and its dE/dP is 144.6 meV per GPa.", "Its elastic constants didn't settle whether the structure is mechanically stable, and these results are for it with its symmetry kept."]}, "run_times": {"this_property": ["r²SCAN relaxation in a fixed cell, 7 runs (24 atoms, 100 k-points): from 17 s (2 steps) to 45 s (7 steps) on 16 vCPUs (AMD EPYC), summing to 3.9 min.", "r²SCAN single point with band energies, 3 runs (24 atoms, 3×3×3 k-mesh): from 6 s (bands at 35 k-points) to 12 s (bands at 49 k-points) on 16 vCPUs (AMD EPYC), summing to 29 s.", "Together these used 70 vCPU-minutes."]}}